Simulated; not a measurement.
{"formula": "MnZn6", "space_group": "Fm-3m", "property": "plasma frequency and Fermi velocity", "method": {"name": "r²SCAN", "program": "The DFT code and BoltzTraP2 26.3.1", "known_error": "In our tests on 28 metals, its plasma frequencies missed the measured ones by 13% in the median and were mostly too high, most of all in the magnets Fe and FeSn, at 1.7 and 2.6 times the measured."}, "notes": ["BoltzTraP2 interpolated the bands from 630 irreducible k-points. The sums over the Fermi surface are at 300 K, without spin–orbit coupling, averaged over magnetic domains. The plasma frequency is Drude's, unscreened. All electrons are taken to have one mean free path λ, which isn't calculated. Correlations that make electrons heavier are left out.", "These are the figures of the magnetic order that is given, and can change much with that order.", "The remaining notes are on the crystal's structure and ground state.", "r²SCAN can give a metal moments that are too large, or that the real one lacks, and can choose the wrong order."], "caution": "The crystal's structure or ground state is in some doubt; see the notes after the results.", "structure": {"cell": {"a": 7.492}, "sites": [["Mn", "4a", 0, 0, 0], ["Zn", "24d", 0, 0.25, 0.25]], "relaxed_in": "r²SCAN", "starting_structure": "a calculated one, made by putting other elements into a structure from the Materials Project or the Crystallography Open Database and relaxing it with the learned potential PET-OMat"}, "values": {"plasma_frequency_eV": 4.39, "rms_fermi_velocity_1e5_m_per_s": 7.67, "resistivity_times_mean_free_path_1e-16_ohm_m2": 20.9}, "ground_state": {"method": "r²SCAN", "program": "dft", "energy_above_hull_meV_per_atom": 19, "magnetic_order": "antiferromagnetic"}, "notes_on_the_results": {"notes": ["On their own k-mesh, these sums have 0.19 states per eV and atom at the Fermi level.", "The remaining notes are on the crystal's structure and ground state.", "In its magnetic order, a distortion strains the crystal by up to 2.6%, which is averaged out in the structure that is given."]}, "run_times": {"this_property": ["r²SCAN single point with band energies, 7 runs (14 atoms, 567 k-points, spin-polarised): from 15 s (bands at 48 k-points) to 49 s (bands at 630 k-points) on 16 vCPUs (AMD EPYC), summing to 4.0 min.", "BoltzTraP2, band interpolation and Boltzmann transport, 4 runs (14 atoms): from 12 s (14 bands, 48 irreducible k-points) to 17 s (16 bands, 630 irreducible k-points) on 4 vCPUs (Intel Xeon), summing to 56 s.", "Together these used 67 vCPU-minutes."]}}